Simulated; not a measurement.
{"material": "amorphous Hf₈₁La₁₃Si₆ oxide", "family": "amorphous high-κ oxides", "design": {"base": "Hf", "second": "Si", "second_percent": 6, "third": "La", "third_percent": 13, "fourth": null, "fourth_percent": 0, "nitrogen": 0}, "nominal_atomic_percent": {"Hf": 27.6, "La": 4.43, "O": 65.93, "Si": 2.04}, "method": "One cell of this glass, which learned potentials quenched from the melt and DFT then relaxed. One cell's values scatter about the glass's. Springs kept the hot anions from pairing. So fast a quench leaves more disorder than a real glass has, and the composition may really crystallise or unmix. VASP then calculated the cells in r²SCAN+rVV10 at one k-point, without spin. A cell counts as relaxed if no force is over 0.15 eV/Å. A learned potential proposes how the ions follow a strain or a field, and directions in which it slides are pinned. That can leave one cell's modulus a fifth too high. The moduli are Voigt's averages, an upper bound. Neighbours are counted within 1.32 times the cation's usual distance to its three nearest anions, and their means are over the cations. The mean bond length averages each kind of bond's median. The formation energy is from the elements' crystals and molecules, whose runs had their own cutoff and k-meshes, with no correction. The electrons' responses are plain r²SCAN's. The spectrum is of independent electrons on a finer mesh, with the empty bands raised by HSE06's shift. Tauc's line is fitted where α is 30,000 to 200,000 per cm, and no gap is given where it ends well below the cells' lowest transitions. The index is at 633 nm, from ε∞ in a finite field, with that spectrum's dispersion.", "check_against_measurements": {"summary": "Against measurements on dense films and bulk glasses of oxides and oxynitrides, this method's mean error, and its root-mean-square error in a change, were: density 1% low and 5% (45 cases); Young's modulus 18% low and 21% (29 cases); index 1% high and 3% (34 cases); dielectric constant κ 3% low and 37% (76 cases); Tauc gap 13% low and 23% (31 cases, and 1 with no value). Over amorphous materials of all sorts, they were 1% high and 2% for 50 bond lengths, and 1% high and 13% for 53 coordination numbers. No formation energy or thermal conductivity was compared.", "properties": {"density": {"bar": "met", "least_change_taken_as_resolved": "12%"}, "Young's modulus": {"bar": "missed, with an error in a change of 21% (23% among films), against a bar of 11% and 64% for predicting no change", "least_change_taken_as_resolved": "26%"}, "refractive index": {"bar": "missed, with an error in a change of 4.1% among films, against a bar of 3.5% and 19% for predicting no change", "least_change_taken_as_resolved": "7%"}, "dielectric constant κ": {"bar": "missed, with an error in a change of 37% (45% among films), against a bar of 15% and 90% for predicting no change", "least_change_taken_as_resolved": "57%"}, "Tauc gap": {"bar": "missed, with an error in a change of 23%, against a bar of 9% and 39% for predicting no change", "least_change_taken_as_resolved": "26%"}, "mean bond length": {"bar": "missed, with an error in a change of 2.7% among films, against a bar of 2% and 22% for predicting no change", "least_change_taken_as_resolved": "4%"}, "mean coordination number": {"bar": "missed, with an error in a change of 13% (15% among films), against a bar of 10% and 69% for predicting no change", "least_change_taken_as_resolved": "17%"}}}, "atoms_in_the_cell": {"Hf": 28, "La": 4, "O": 66, "Si": 2}, "density_g_per_cm3": 8.361, "youngs_modulus_gpa": 114.204, "mean_coordination": 6.118, "mean_bond_length_angstrom": 2.133, "formation_energy_ev_per_atom": -3.684, "bulk_modulus_gpa": 122.379, "shear_modulus_gpa": 42.472, "failures": [], "structure_from_the_learned_potential": {"cubic_cell_side_angstrom": 11.013, "positions_angstrom": {"Hf": [[10.229, 5.049, 8.281], [6.935, 5.642, 9.62], [4.367, 1.622, 2.879], [0.113, 4.125, 2.549], [5.566, 5.227, 5.765], [10.449, 9.837, 10.498], [10.626, 7.314, 5.492], [8.968, 4.609, 4.93], [4.48, 0.29, 0.071], [9.227, 2.467, 10.623], [6.868, 0.038, 8.619], [6.766, 1.516, 5.452], [4.624, 7.042, 7.979], [1.2, 7.465, 9.079], [1.534, 1.508, 5.177], [3.627, 7.61, 0.221], [9.762, 6.531, 0.194], [4.587, 7.619, 3.211], [6.98, 8.669, 0.34], [9.396, 2.152, 7.284], [9.842, 10.591, 5.278], [2.901, 10.207, 8.662], [8.206, 7.813, 3.26], [8.656, 8.256, 8.216], [7.445, 0.414, 2.552], [5.813, 9.278, 5.837], [1.241, 1.237, 0.458], [2.388, 9.378, 5.732]], "La": [[2.124, 5.103, 5.303], [0.849, 8.441, 2.322], [3.975, 2.207, 7.456], [6.99, 4.095, 2.124]], "O": [[1.904, 8.536, 7.44], [6.417, 2.028, 3.457], [0.188, 5.723, 9.879], [7.98, 7.335, 10.179], [10.795, 1.136, 6.291], [7.009, 9.24, 7.606], [9.013, 0.569, 3.82], [0.606, 10.517, 1.119], [4.076, 9.016, 4.721], [8.059, 1.84, 1.15], [4.307, 9.064, 7.42], [6.997, 4.916, 4.349], [5.761, 0.457, 6.811], [4.203, 3.561, 9.162], [8.367, 0.442, 6.618], [0.0, 2.903, 0.886], [5.857, 7.264, 6.295], [5.549, 7.22, 9.856], [9.181, 3.867, 3.114], [8.632, 4.636, 10.569], [10.904, 5.448, 4.483], [2.516, 0.142, 6.895], [0.377, 6.385, 7.234], [6.381, 10.39, 10.58], [4.296, 5.956, 4.322], [3.097, 6.835, 9.331], [6.665, 10.657, 4.524], [6.427, 8.123, 3.997], [3.085, 8.426, 2.175], [8.013, 6.589, 1.722], [8.637, 9.936, 9.45], [10.157, 4.007, 6.543], [9.901, 8.769, 4.021], [0.913, 10.454, 4.774], [10.443, 0.878, 10.339], [4.82, 0.445, 9.044], [0.835, 2.653, 3.767], [9.789, 8.854, 6.643], [7.818, 9.498, 1.993], [10.216, 3.119, 8.9], [5.106, 2.214, 0.346], [8.753, 6.674, 4.969], [1.447, 7.752, 4.793], [5.457, 8.134, 1.364], [8.108, 2.95, 5.936], [6.046, 5.355, 7.918], [3.739, 5.628, 6.839], [5.431, 3.144, 5.892], [3.193, 4.027, 0.5], [2.061, 4.85, 2.79], [2.957, 1.087, 1.542], [10.257, 7.975, 9.445], [4.139, 6.098, 1.673], [2.516, 0.871, 9.963], [2.109, 3.02, 6.31], [8.585, 6.141, 8.068], [1.587, 7.651, 0.149], [4.462, 3.662, 2.724], [5.832, 4.6, 10.971], [3.724, 9.47, 10.466], [9.89, 8.448, 0.891], [1.113, 9.629, 9.442], [5.41, 0.125, 1.962], [10.768, 5.969, 1.758], [3.429, 1.134, 4.494], [8.008, 1.743, 8.983]], "Si": [[4.552, 3.581, 10.684], [3.43, 4.681, 1.981]]}}, "structure_relaxed_by_dft": {"cubic_cell_side_angstrom": 10.98, "positions_angstrom": {"Hf": [[10.239, 5.022, 8.227], [6.915, 5.612, 9.593], [4.349, 1.608, 2.88], [0.109, 4.131, 2.533], [5.548, 5.214, 5.74], [10.417, 9.81, 10.474], [10.598, 7.287, 5.47], [8.934, 4.586, 4.905], [4.47, 0.286, 0.08], [9.205, 2.473, 10.592], [6.859, 0.03, 8.595], [6.753, 1.513, 5.426], [4.615, 7.027, 7.956], [1.207, 7.441, 9.059], [1.526, 1.492, 5.16], [3.615, 7.597, 0.234], [9.733, 6.507, 0.176], [4.582, 7.614, 3.202], [6.968, 8.629, 0.324], [9.376, 2.137, 7.272], [9.806, 10.544, 5.281], [2.892, 10.183, 8.638], [8.187, 7.78, 3.231], [8.624, 8.212, 8.2], [7.424, 0.403, 2.536], [5.809, 9.259, 5.815], [1.235, 1.248, 0.458], [2.395, 9.349, 5.714]], "La": [[2.116, 5.071, 5.286], [0.834, 8.426, 2.329], [3.968, 2.183, 7.422], [6.957, 4.059, 2.098]], "O": [[1.902, 8.513, 7.428], [6.394, 2.021, 3.434], [0.192, 5.7, 9.848], [7.974, 7.296, 10.132], [10.764, 1.121, 6.269], [6.971, 9.19, 7.599], [8.97, 0.585, 3.838], [0.588, 10.495, 1.125], [4.083, 9.008, 4.698], [8.035, 1.83, 1.144], [4.28, 9.038, 7.373], [6.974, 4.901, 4.32], [5.75, 0.431, 6.773], [4.182, 3.546, 9.124], [8.339, 0.426, 6.621], [10.976, 2.914, 0.874], [5.845, 7.239, 6.273], [5.559, 7.212, 9.827], [9.151, 3.843, 3.092], [8.596, 4.606, 10.575], [10.859, 5.436, 4.461], [2.488, 0.152, 6.875], [0.413, 6.361, 7.194], [6.37, 10.369, 10.558], [4.277, 5.944, 4.309], [3.102, 6.813, 9.319], [6.659, 10.62, 4.489], [6.424, 8.096, 3.986], [3.068, 8.406, 2.172], [7.933, 6.573, 1.687], [8.597, 9.896, 9.424], [10.148, 3.972, 6.503], [9.867, 8.741, 4.013], [0.909, 10.411, 4.749], [10.417, 0.877, 10.297], [4.806, 0.433, 9.011], [0.878, 2.679, 3.743], [9.762, 8.822, 6.634], [7.785, 9.463, 1.989], [10.209, 3.11, 8.876], [5.082, 2.218, 0.37], [8.723, 6.651, 4.953], [1.458, 7.722, 4.784], [5.426, 8.148, 1.357], [8.085, 2.942, 5.928], [6.036, 5.335, 7.884], [3.729, 5.617, 6.825], [5.42, 3.125, 5.859], [3.163, 4.027, 0.501], [2.035, 4.905, 2.768], [2.94, 1.072, 1.546], [10.231, 7.951, 9.419], [4.155, 6.086, 1.671], [2.514, 0.873, 9.94], [2.097, 2.998, 6.299], [8.58, 6.095, 8.039], [1.566, 7.637, 0.152], [4.412, 3.647, 2.739], [5.792, 4.6, 10.937], [3.714, 9.441, 10.431], [9.825, 8.424, 0.891], [1.111, 9.603, 9.419], [5.392, 0.115, 1.961], [10.699, 5.981, 1.78], [3.419, 1.098, 4.498], [7.985, 1.746, 8.962]], "Si": [[4.52, 3.574, 10.649], [3.41, 4.685, 1.982]]}}, "run_times": ["melt and quench on the learned potential PET-MAD-S 1.6 (with VASP's single points, to correct its pressure), 6 runs (97 to 102 atoms): 5,794 to 7,443 s each on 4 vCPUs (AMD EPYC).", "r²SCAN+rVV10 relaxation in VASP, 6 runs (97 to 102 atoms): 639 to 1,942 s each on 16 vCPUs (AMD EPYC).", "r²SCAN response to a field in VASP, 4 runs (97 to 102 atoms): 2,532 to 3,478 s each on 16 vCPUs (AMD EPYC).", "r²SCAN+rVV10 force constants in VASP, 4 runs (97 to 102 atoms): 809 to 1,125 s each on 16 vCPUs (AMD EPYC).", "r²SCAN+rVV10 elastic constants in VASP, 6 runs (97 to 102 atoms): 1,278 to 2,686 s each on 16 vCPUs (AMD EPYC, Intel Xeon).", "HSE06 levels in VASP, 4 runs (97 to 102 atoms): 297 to 507 s each on 16 vCPUs (AMD EPYC).", "r²SCAN optical spectrum in VASP, 4 runs (97 to 102 atoms): 771 to 1,336 s each on 16 vCPUs (AMD EPYC)."]}